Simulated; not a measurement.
{"formula": "Ba2SiTe2Se2", "space_group": "P2_1/m", "property": "large polarons", "method": {"name": "r²SCAN+rVV10, by Fröhlich's model and Feynman's solution of it, from the band masses, the Born charges and the vibrations at Γ, with the response to a field in r²SCAN", "program": "dft", "known_error": "In our tests on six simple semiconductors and halides, the electrons' coupling lay within 20% of the value that follows from measurements in five (listed by Devreese, arXiv:cond-mat/0004497) and was half of it in CuCl (whose measured phonon we took from memory), and holes, edges of d or f bands and compounds of Pb, Bi or Po weren't tested."}, "notes": ["Spin–orbit coupling is left out. Where an edge is made of the levels of Te or Se, other than s levels, it can change that carrier's mass severalfold, and the other values change with the mass.", "Masses are in electron masses, at the polar phonons' energy from each band edge, and α is the Fröhlich coupling. The model leaves out short-range forces, which can trap a carrier whatever its α.", "Here k is in the reciprocal vectors of the cell that is given.", "The remaining notes are on the crystal's structure and ground state.", "The gap in r²SCAN+rVV10 is typically 20 to 30% too narrow, by our tests.", "With spin–orbit coupling a gap in r²SCAN+rVV10 is usually too narrow, so it needn't be nearer the real one than the gap without."], "structure": {"cell": {"a": 7.318, "b": 7.169, "c": 9.363, "beta": 108.69}, "sites": [["Ba", "2e", 0.2111, 0.25, 0.0485], ["Ba", "2e", 0.2442, 0.25, 0.5628], ["Si", "2e", 0.7959, 0.25, 0.2057], ["Te", "2e", 0.6019, 0.25, 0.3835], ["Te", "2e", 0.6282, 0.25, 0.9261], ["Se", "4f", 0.0037, 0.4998, 0.7393]], "relaxed_in": "r²SCAN+rVV10", "starting_structure": "a calculated one from the Open Quantum Materials Database"}, "values": {"electron_frohlich_coupling": null, "electron_polaron_binding_meV": null, "electron_polaron_mass_m_e": null, "hole_frohlich_coupling": 2.02, "hole_polaron_binding_meV": 35, "hole_polaron_mass_m_e": 0.95, "mean_longitudinal_polar_phonon_meV": 17}, "ground_state": {"method": "r²SCAN+rVV10", "program": "dft", "energy_above_hull_meV_per_atom": 0, "magnetic_order": "none"}, "notes_on_the_results": {"notes": ["ε∞ is 5.81 and ε₀ is 11.4, and 1/ε∞ − 1/ε₀, as a mean over directions, is 0.0842. The longitudinal polar modes that screen most lie between 8 and 48 meV. One mean stands for them only roughly.", "Electrons, at a point near k = (0.26, 0.03, 0.04): the conductivity mass is 0.63, and α uses ⟨√m⟩² = 0.82. Summed over the polar modes, α is 2.30, and with a mean phonon of 16 meV the length √(ħ/2mω) is 16.8 Å. The polaron is bound by 38.9 meV, and its mass is 1.1. With the band's anisotropy, the coupling is taken to add to the polaron's mass as α = 2.91 would in a round band. By direction and band, the masses run from about 0.31 to 5.2 or more, so one mass stands for them only roughly. None of these numbers for the electrons counts as a value, since in r²SCAN+rVV10 another valley at Γ, or a flat stretch of the band, lies within 0.05 eV of their edge, and the model leaves that out.", "Holes, at Γ: the conductivity mass is 0.57, and α uses ⟨√m⟩² = 0.68. Summed over the polar modes, α is 2.02, and with a mean phonon of 17 meV the length √(ħ/2mω) is 18.3 Å. The polaron is bound by 34.9 meV, and its mass is 0.95. With the band's anisotropy, the coupling is taken to add to the polaron's mass as α = 2.57 would in a round band. By direction and band, the masses run from about 0.27 to 1.6 or more, so one mass stands for them only roughly."]}, "run_times": {"this_property": ["r²SCAN+rVV10 finite-difference Γ-point phonons with their ground state (14 atoms, 36 k-points): 2.1 min on 16 vCPUs (AMD EPYC).", "r²SCAN DFPT permittivity and Born charges with their ground state (14 atoms, 36 k-points, further k-points of its own for the field's response): 52 s on 16 vCPUs (AMD EPYC).", "r²SCAN+rVV10 single point with band energies, 2 runs (14 atoms, 24 k-points): 24 s (bands at 105 k-points) and 41 s (bands at 393 k-points) on 16 vCPUs (AMD EPYC).", "r²SCAN+rVV10 single point with band energies, 3 runs (14 atoms, 24 k-points): from 12 s (bands at 1 k-point) to 17 s (bands at 5 k-points) on 4 vCPUs (AMD EPYC), summing to 44 s.", "Together these used 67 vCPU-minutes."]}}